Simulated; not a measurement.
{"formula": "Cs2NaScF6", "space_group": "Fm-3m", "property": "shifts of the vibrations at Γ with pressure", "method": {"name": "harmonic modes at Γ, from force constants by perturbation theory in r²SCAN, in cells with 2% less and more volume, with the shape and atoms relaxed", "program": "The DFT code, with our own scripts for the modes and their slopes", "known_error": "In our tests on 14 insulators without moments, half of 62 measured slopes, all under 10 cm⁻¹ per GPa, were met within 0.4, and nine in ten within 1.1."}, "notes": ["A Grüneisen parameter is −d ln ν/d ln V, and a slope is that times the frequency over the bulk modulus, both at zero pressure and 0 K.", "In our tests, two codes' Grüneisen parameters differed by up to 0.15 for lines above 170 cm⁻¹, and mostly by up to 0.4 for those from 90 to 150, and none under 90 was compared. For a line near 90 cm⁻¹ that pressure softens fast, they were −5.9 and −4.4.", "Polar modes are taken at their transverse frequencies.", "The remaining notes are on the crystal's structure and ground state.", "The gap of a halide in r²SCAN is typically 25 to 35% too narrow, by our tests."], "structure": {"cell": {"a": 8.823}, "sites": [["Cs", "8c", 0.25, 0.25, 0.25], ["Na", "4a", 0, 0, 0], ["Sc", "4b", 0.5, 0.5, 0.5], ["F", "24e", 0.2697, 0, 0]], "relaxed_in": "r²SCAN", "starting_structure": "a calculated one from the Materials Project"}, "values": {"highest_mode_slope_cm-1_per_GPa": 7.7, "highest_mode_gruneisen_parameter": 0.66, "least_gruneisen_parameter_of_modes_from_50_cm-1": 0.48, "modes": [{"frequency_cm-1": 79, "symmetry": "T2g", "allowed_in": "Raman", "gruneisen_parameter": 1.9, "slope_cm-1_per_GPa": 3.6, "kinetic_energy_and_motion": "Cs 100%"}, {"frequency_cm-1": 111, "symmetry": "T1u", "allowed_in": "infrared", "gruneisen_parameter": 2.4, "slope_cm-1_per_GPa": 6.6, "kinetic_energy_and_motion": "Cs 41%, F 38%"}, {"frequency_cm-1": 116, "symmetry": "T1g", "allowed_in": "neither Raman nor infrared", "gruneisen_parameter": 2.0, "slope_cm-1_per_GPa": 5.7, "kinetic_energy_and_motion": "F 100%; turns ScF₆ groups"}, {"frequency_cm-1": 164, "symmetry": "T2u", "allowed_in": "neither Raman nor infrared", "gruneisen_parameter": 1.1, "slope_cm-1_per_GPa": 4.4, "kinetic_energy_and_motion": "F 100%; bends ScF₆ groups"}, {"frequency_cm-1": 175, "symmetry": "T1u", "allowed_in": "infrared", "gruneisen_parameter": 3.2, "slope_cm-1_per_GPa": 13.7, "kinetic_energy_and_motion": "Na 85%"}, {"frequency_cm-1": 233, "symmetry": "T2g", "allowed_in": "Raman", "gruneisen_parameter": 0.56, "slope_cm-1_per_GPa": 3.2, "kinetic_energy_and_motion": "F 100%; bends ScF₆ groups"}, {"frequency_cm-1": 245, "symmetry": "T1u", "allowed_in": "infrared", "gruneisen_parameter": 0.48, "slope_cm-1_per_GPa": 2.9, "kinetic_energy_and_motion": "F 71%, Sc 27%; bends ScF₆ groups"}, {"frequency_cm-1": 355, "symmetry": "Eg", "allowed_in": "Raman", "gruneisen_parameter": 1.07, "slope_cm-1_per_GPa": 9.3, "kinetic_energy_and_motion": "F 100%; stretches Sc–F antisymmetrically"}, {"frequency_cm-1": 437, "symmetry": "T1u", "allowed_in": "infrared", "gruneisen_parameter": 0.76, "slope_cm-1_per_GPa": 8.1, "kinetic_energy_and_motion": "F 51%, Sc 48%; stretches Sc–F antisymmetrically"}, {"frequency_cm-1": 481, "symmetry": "A1g", "allowed_in": "Raman", "gruneisen_parameter": 0.66, "slope_cm-1_per_GPa": 7.7, "kinetic_energy_and_motion": "F 100%; stretches Sc–F symmetrically"}], "bulk_modulus_GPa": 41}, "ground_state": {"method": "r²SCAN", "program": "dft", "energy_above_hull_meV_per_atom": 0, "magnetic_order": "none"}, "notes_on_the_results": {"notes": ["A separate calculation of its harmonic spectrum, by frozen waves, found no imaginary mode at its own wavevectors."]}, "run_times": {"this_property": ["r²SCAN relaxation in a fixed cell, 3 runs (10 atoms, 6×6×6 k-mesh): from 7 s (1 step) to 11 s (3 steps) on 4 vCPUs (AMD EPYC), summing to 29 s.", "r²SCAN DFPT Γ-point phonons with their ground state, 3 runs (10 atoms, 4×4×4 k-mesh): 44 to 76 s each on 4 vCPUs (Intel Xeon), summing to 2.9 min.", "Together these used 13 vCPU-minutes."]}}